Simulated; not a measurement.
{"material": "amorphous Sr₀.₇Ta₀.₃O₁.₄₅ on 4H-SiC", "family": "amorphous insulators on GaN and silicon carbide", "design": {"channel": "4H-SiC", "host": "Sr", "guest": "Ta", "share": 0.3, "nitrogen": 0}, "what": "band alignment of amorphous Sr₀.₇Ta₀.₃O₁.₄₅ on 4H-SiC(0001)", "method": "The line-up is the mean of 10 stacks in r²SCAN, and the insulator's edges are the median of 6 vibrating cells in dielectric-dependent PBE0. All were quenched with the learned potential PET-MAD. The channel's edges are HSE06's, with spin–orbit coupling. The code is our DFT code, but for the channel's lattice and spin–orbit shift and the permittivity, which are VASP's. The interfaces are abrupt, with no interlayer. A stack has a gap if r²SCAN gives it over 0.3 eV at its one k-point. The others are averaged in, and the barriers are unsound if they are the majority. The optical permittivity is from r²SCAN in VASP.", "check_against_measurements": {"summary": "Barriers for holes were compared with 18 photoemission values from three groups, mostly of simple oxides on GaN. A change of insulator within one group's values was 0.63 eV off, against 1.03 eV for predicting no change, but among the metal oxides alone it was hardly better than predicting no change. Barriers for electrons failed the same check (1.6 eV off, no better than no change), and oxynitrides, the interface's own dipole and the other properties are unchecked.", "properties": {"barrier for holes": {"bar": "missed, with an error in a change of 0.63 eV, where 0.5 was allowed and predicting no change gives 1.03", "least_change_taken_as_resolved": "0.65 eV"}}, "failed": {"barrier for electrons": "an error in a change of 1.63 eV, against a bar of 0.50 and 1.60 for predicting no change"}}, "known_limit": "Against 12 measured cases on GaN and SiC, ten of this method's conduction edges were within about 0.8 eV, as often high as low. MgO's was about 3 eV too low, and that of an oxide of Al and Ti 1.5 eV too high. So a change in the barrier for electrons between insulators was no better than predicting none.", "caveats": ["By our own rule, a cell is partly crystallised if its cations' strongest Bragg peak is over half a perfect crystal's. Glassy ones have 0.15 to 0.4 of it, and some lie between.", "The hybrid's gaps of these glasses can miss those of real films by about 2 eV either way. Silica's is 9.9 eV against a measured 8.9 (Afanas'ev and Stesmans, 2000), and MgO's barriers on GaN are 2.3 eV for holes and 0.1 for electrons, against a measured 1.2 and 2.8 (Supardan and colleagues, 2019)."], "percent_of_stacks_with_a_gap": 90.0, "channel_gap_ev": 3.137, "values": {"electron_barrier_ev": -0.273, "hole_barrier_ev": 2.631, "insulator_gap_ev": 5.495}, "standard_errors_of_sampling": {"electron_barrier_ev": 0.175, "hole_barrier_ev": 0.177, "insulator_gap_ev": 0.026}, "partly_crystallised_but_counted_with_the_rest": {"stacks": "0 of 10", "cells_of_the_glass": "0 of 6"}, "definitions": "The barrier for holes is the channel's valence edge less the insulator's, and that for electrons is the insulator's conduction edge less the channel's. By our own rule, the glass's valence edge passes over one filled level for every 20 anions, which in oxides usually puts it 0.2 to 0.7 eV under the highest, and with nitrogen can put it further. Its conduction edge passes over up to as many empty levels that are spread over fewer than ten atoms.", "run_times": ["r²SCAN and HSE06 on the channel's crystal in our DFT code (8 atoms): 8 s on 16 vCPUs (Intel Xeon).", "melt, quench and vibrations of the glass with PET-MAD, 6 runs (98 atoms): 1,728 to 2,597 s each on 4 vCPUs (AMD EPYC).", "r²SCAN relaxation of the glass in our DFT code, 6 runs (98 atoms): 330 to 1,029 s each on 16 vCPUs (AMD EPYC, Intel Xeon).", "levels of the glass in our DFT code, once with HSE06 and twice with dielectric-dependent PBE0, 6 runs (98 atoms): 235 to 674 s each on 16 vCPUs (AMD EPYC, Intel Xeon).", "melt and quench of the insulator on the channel with PET-MAD, 10 runs (278 atoms): 995 to 1,863 s each on 16 vCPUs (AMD EPYC).", "r²SCAN relaxation of the stack in our DFT code, 10 runs (374 atoms): 281 to 1,014 s each on 16 vCPUs (AMD EPYC, Intel Xeon)."]}